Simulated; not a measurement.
{"formula": "NiRh2Zn3", "space_group": "P-3m1", "property": "plasma frequency and Fermi velocity", "method": {"name": "r²SCAN", "program": "The DFT code and BoltzTraP2 26.3.1", "known_error": "In our tests on 28 metals, its plasma frequencies missed the measured ones by 13% in the median and were mostly too high, most of all in the magnets Fe and FeSn, at 1.7 and 2.6 times the measured."}, "notes": ["BoltzTraP2 interpolated the bands from 1103 irreducible k-points. The sums over the Fermi surface are at 300 K, without spin–orbit coupling. The plasma frequency is Drude's, unscreened. All electrons are taken to have one mean free path λ, which isn't calculated. Correlations that make electrons heavier are left out."], "values": {"plasma_frequency_eV": 5.52, "rms_fermi_velocity_1e5_m_per_s": 6.15, "resistivity_times_mean_free_path_1e-16_ohm_m2": 11.1, "lowest_plasma_frequency_eV": 4.98, "highest_plasma_frequency_eV": 5.77, "resistivity_times_mean_free_path_along_best_axis_1e-16_ohm_m2": 10.3, "resistivity_times_mean_free_path_along_worst_axis_1e-16_ohm_m2": 13.2}, "structure": {"cell": {"a": 4.165, "c": 10.204}, "sites": [["Ni", "2d", "1/3", "2/3", 0.1646], ["Rh", "1a", 0, 0, 0], ["Rh", "1b", 0, 0, 0.5], ["Rh", "2d", "1/3", "2/3", 0.6716], ["Zn", "2c", 0, 0, 0.2468], ["Zn", "2d", "1/3", "2/3", 0.4136], ["Zn", "2d", "1/3", "2/3", 0.918]], "relaxed_in": "r²SCAN", "starting_structure": "a calculated one from the Alexandria database"}, "ground_state": {"method": "r²SCAN", "program": "dft", "energy_above_hull_meV_per_atom": 0, "magnetic_order": "none"}, "notes_on_the_results": {"notes": ["The plasma frequency is 5.77 eV in the ab plane and 4.98 along c, with a root mean square of 5.52. On their own k-mesh, these sums have 0.39 states per eV and atom at the Fermi level.", "The resistivity times λ is 10.3 × 10⁻¹⁶ Ω m² in the ab plane and 13.2 along c, with a harmonic mean of 11.1."]}, "run_times": {"this_property": ["r²SCAN single point with band energies, 7 runs (12 atoms, 400 k-points): from 9 s (bands at 68 k-points) to 32 s (bands at 1,103 k-points) on 16 vCPUs (AMD EPYC), summing to 2.2 min.", "BoltzTraP2, band interpolation and Boltzmann transport, 4 runs (12 atoms, 10 bands): from 14 s (168 irreducible k-points) to 22 s (1,103 irreducible k-points) on 4 vCPUs (AMD EPYC), summing to 69 s.", "Together these used 40 vCPU-minutes."]}}